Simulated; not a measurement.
{"formula": "C2H9N4NaO3S", "space_group": "P-1", "property": "band gap", "method": {"name": "HSE06, without phonons or spin–orbit coupling, but for the values that name the coupling", "program": "dft"}, "notes": ["HSE06's band edges were sought on its k-mesh, at points where the ground state's bands lie at or near their edges, and where its own levels pointed to a narrower gap. So a place that symmetry doesn't fix is usually taken from those bands, and is only rough.", "Coordinates of k are in the reciprocal axes of the conventional cell."], "values": {"band_gap_eV": 4.61, "gap_type": "indirect, but nearly direct", "valence_top_at": "zone-boundary point k = (0, 0.5, 0)", "conduction_bottom_at": "zone-boundary point k = (0, 0, 0.5)", "least_direct_gap_eV": 4.64, "least_direct_gap_at": "near k = (−0.08, 0.14, 0.25)", "band_gap_with_spin_orbit_eV": 4.61}, "structure": {"cell": {"a": 6.281, "b": 6.847, "c": 9.462, "alpha": 104.78, "beta": 95.85, "gamma": 97.24}, "sites": [["Na", "2i", 0.2335, 0.3918, 0.0243], ["C", "2i", 0.2591, 0.6594, 0.5324], ["C", "2i", 0.3096, 0.0354, 0.6666], ["O", "2i", 0.1056, 0.2652, 0.2092], ["O", "2i", 0.1254, 0.7196, 0.114], ["O", "2i", 0.4021, 0.5498, 0.857], ["N", "2i", 0.218, 0.9423, 0.4253], ["N", "2i", 0.2388, 0.139, 0.4722], ["N", "2i", 0.2626, 0.8742, 0.5442], ["N", "2i", 0.2952, 0.203, 0.6191], ["H", "2i", -0.0311, 0.1713, 0.1764], ["H", "2i", 0.1314, 0.7794, 0.2198], ["H", "2i", 0.1419, 0.6101, 0.5987], ["H", "2i", 0.1698, 0.2273, 0.2945], ["H", "2i", 0.2143, 0.5755, 0.4167], ["H", "2i", 0.2494, 0.8015, 0.0922], ["H", "2i", 0.3617, 0.4444, 0.7622], ["H", "2i", 0.3825, 0.6801, 0.8378], ["H", "2i", 0.4198, 0.6354, 0.573], ["S", "2i", 0.371, 0.0199, 0.8425]], "relaxed_in": "r²SCAN+rVV10", "starting_structure": "a measured one from the Crystallography Open Database"}, "ground_state": {"method": "r²SCAN+rVV10", "program": "dft", "energy_above_hull_meV_per_atom": 165, "band_gap_eV": 3.66, "magnetic_order": "none"}, "notes_on_the_results": {"notes": ["Spin–orbit coupling doesn't change the gap in r²SCAN on this structure, and so is taken not to change HSE06's.", "The remaining notes are on the crystal's structure and ground state.", "Its volume ends 7% smaller than in the measured structure from which it began. The calculation leaves out thermal and zero-point expansion."], "on_the_method": {"known_error": "In our tests on crystals other than halides to which it gave 4 to 6 eV, HSE06 missed 14 measured band gaps by 0.4 eV on average, nearly always too narrow, and 28 edges of absorption by as much, either way."}}, "run_times": {"this_property": ["HSE06 single point with band energies (40 atoms, 18 k-points, bands at 8 k-points): 31 s on 16 vCPUs (AMD EPYC).", "r²SCAN single point, 2 runs (40 atoms): 8 s (30 k-points) and 17 s (120 k-points) on 16 vCPUs (AMD EPYC).", "r²SCAN single point with band energies, 2 runs (40 atoms, 30 k-points): 18 s (bands at 105 k-points) and 18 s (bands at 45 k-points) on 16 vCPUs (AMD EPYC).", "r²SCAN+SOC single point with band energies (40 atoms, 30 k-points, with a search for the band edges over many further k-points): 21 s on 16 vCPUs (AMD EPYC).", "Together these used 30 vCPU-minutes.", "Of these, the runs added for a study of the band edges with spin–orbit coupling (methods run: r²SCAN, r²SCAN+SOC) used 22 vCPU-minutes.", "A calculation may also rest on runs that weren't added for it."]}}